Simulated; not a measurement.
{"formula": "Y2Pd3CuGe4", "space_group": "P-4m2", "property": "electric field gradients and quadrupole couplings", "method": {"name": "r²SCAN", "program": "our DFT code", "known_error": "In our tests on 74 crystals, 83 quadrupole couplings of various elements lay typically 10% from the measured ones, and within 25% four times in five, though small ones can be far off."}, "notes": ["The gradients are for atoms at rest. Vzz is the tensor's principal value of largest size. A coupling is the size of eQVzz/h, for the isotope's tabulated quadrupole moment Q (Stone, IAEA, INDC(NDS)-0833, 2021). A site's number counts its element's sites in the structure's order."], "caution": "Some of these results are doubtful; see the notes after them.", "values": {"sites": {"Y": {"Vzz_1e21_V_per_m2": 3.64, "asymmetry": 0.12}, "Pd1": {"Vzz_1e21_V_per_m2": -0.88, "asymmetry": 0.0, "isotope": "105Pd", "quadrupole_coupling_size_MHz": 14.0, "highest_NQR_line_MHz": 4.21}, "Pd2": {"Vzz_1e21_V_per_m2": -1.74, "asymmetry": 0.1, "isotope": "105Pd", "quadrupole_coupling_size_MHz": 27.8, "highest_NQR_line_MHz": 8.31}, "Cu": {"Vzz_1e21_V_per_m2": -0.02}, "Ge1": {"Vzz_1e21_V_per_m2": -7.74, "asymmetry": 0.0, "isotope": "73Ge", "quadrupole_coupling_size_MHz": 36.7, "highest_NQR_line_MHz": 6.12}, "Ge2": {"Vzz_1e21_V_per_m2": -7.28, "asymmetry": 0.0, "isotope": "73Ge", "quadrupole_coupling_size_MHz": 34.5, "highest_NQR_line_MHz": 5.75}, "Ge3": {"Vzz_1e21_V_per_m2": 1.21, "asymmetry": 0.96, "isotope": "73Ge", "quadrupole_coupling_size_MHz": 5.72, "highest_NQR_line_MHz": 0.878}}}, "structure": {"cell": {"a": 4.15, "c": 10.452}, "sites": [["Y", "2g", 0, 0.5, 0.2401], ["Pd", "1a", 0, 0, 0], ["Pd", "2g", 0, 0.5, 0.6356], ["Cu", "1b", 0.5, 0.5, 0], ["Ge", "1c", 0.5, 0.5, 0.5], ["Ge", "1d", 0, 0, 0.5], ["Ge", "2g", 0, 0.5, 0.8684]], "relaxed_in": "r²SCAN", "starting_structure": "a calculated one from the Alexandria database"}, "ground_state": {"method": "r²SCAN", "program": "our DFT code", "energy_above_hull_meV_per_atom": 42, "magnetic_order": "none"}, "notes_on_the_results": {"notes": ["At Cu, a coarser mesh of k-points changes the gradient by 216%.", "By Löwdin's projections, Cu's d orbitals hold 9.70 electrons, and dxy + dx²−y² − (dxz + dyz)/2 − dz² is +0.02, with z along the axis of Vzz. These counts move charge from anions to cations, so they compare only between sites with like neighbours, and to about 0.03 electron. A positive imbalance makes Vzz more positive, but uneven p orbitals, which aren't counted, often outweigh it.", "The gradient at Pd1 and Pd2 is what is left of large parts that cancel. In our repeats of gradients over 0.3 × 10²¹ V/m² that passed our other checks, our DFT code's and VASP's sizes differed by over a quarter at 3 of 36 sites of Pd and 12 of 55 of Pt.", "At Y, Pd1, Pd2, Ge1, Ge2 and Ge3, a coarser mesh of k-points may change the gradient by up to a quarter, or by 0.04 × 10²¹ V/m² where it is small.", "At Cu the asymmetry comes out as 0.00, with Vzz along c, and 63Cu's coupling and highest NQR line as 0.084 and 0.042 MHz. Only Vzz is given as a value, and it shows only that the gradient is near zero, since in a metal so small a one may be mostly the k-mesh's noise.", "Where the asymmetry is near 1, Vzz's sign and axis say little."]}, "run_times": {"this_property": ["Our DFT code, r²SCAN single point with electric field gradients (10 atoms, 2,250 k-points): 35 s on 16 vCPUs (AMD EPYC).", "Our DFT code, r²SCAN single point with electric field gradients (10 atoms, 1,014 k-points): 61 s on 4 vCPUs (AMD EPYC).", "Our DFT code, r²SCAN single point (10 atoms, 486 k-points): 45 s on 4 vCPUs (AMD EPYC).", "Together these used 16 vCPU-minutes."]}}